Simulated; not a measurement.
{"formula": "MgWO4", "space_group": "P2/c", "property": "orbital make-up of the electronic states", "method": {"name": "r²SCAN, with Löwdin's projections of the states", "program": "our DFT code", "known_error": "In our tests on 61 crystals, our DFT code and VASP agreed within 0.05 eV on a centre and 1 point on a share nine times in ten, but another choice of orbitals often changes a share by 10 to 60% of itself, and typically moves a centre by 0.1 eV, or by 0.3 for an early metal's d and 0.7 for a metal's p."}, "notes": ["Our DFT code projects the states on free atoms' orbitals, made orthogonal by Löwdin's method, and our own script averages over energy, so counts and shares are approximate.", "A shell's centre is the mean energy of the middle 80% of its filled states, over all its element's atoms, and its marks are the means around their 10% and 90% points. Its count includes its share of the bonds, so a formally empty shell has one too.", "What a shell has below the lowest energy that is counted, as in the 2s bands of N, O and F, is left out, so its count can be short.", "Energies are from the valence-band top, and states are counted down to −12 eV. A shell may have gaps between its marks, so its centre is a mean and needn't be a level. Weight in a distant band can pull a mark far out, and the centre too.", "The shares of the highest filled and the lowest empty state are means over any states that are degenerate with them. Those within 0.3 eV can differ, since a flatter band nearby can outweigh that state.", "The rest of the states lies in shells that aren't named, such as most elements' outer s, or in no orbital, as between the atoms. Most metals' empty p shells aren't projected on, so their neighbours' counts and shares take in part of that weight.", "These states are calculated without spin–orbit coupling, which would split W 5d.", "The remaining notes are on the crystal's structure and ground state.", "In a wide-gap oxide of Ti, V, Nb, Ta, Mo or W, the gap in r²SCAN is typically 0 to 15% below the measured edge of absorption, by our tests."], "caution": "The crystal's structure or ground state is in some doubt; see the notes after the results.", "structure": {"cell": {"a": 4.685, "b": 5.687, "c": 4.923, "beta": 90.5}, "sites": [["Mg", "2e", 0, 0.1712, 0.25], ["W", "2f", 0.5, 0.6827, 0.25], ["O", "4g", 0.243, 0.1229, 0.5995], ["O", "4g", 0.284, 0.3925, 0.0634]], "relaxed_in": "r²SCAN", "starting_structure": "a measured one from the Crystallography Open Database"}, "values": {"filled_shells": {"W 5d": {"electrons_per_atom": 3.0, "centre_eV": -4.08, "lower_mark_eV": -5.4, "upper_mark_eV": -2.0}, "O 2p": {"electrons_per_atom": 5.0, "centre_eV": -2.34, "lower_mark_eV": -4.9, "upper_mark_eV": -0.5}}, "shares_within_0.3_eV_of_the_valence_band_top_percent": {"O 2p": 97, "W 5d": 1, "the rest": 1}, "shares_within_0.3_eV_of_the_conduction_band_bottom_percent": {"W 5d": 71, "O 2p": 23, "the rest": 6}, "shares_of_the_highest_filled_state_percent": {"O 2p": 98, "W 5d": 1, "the rest": 1}, "shares_of_the_lowest_empty_state_percent": {"W 5d": 73, "O 2p": 20, "the rest": 7}}, "ground_state": {"method": "r²SCAN", "program": "our DFT code", "energy_above_hull_meV_per_atom": 0, "magnetic_order": "none"}, "notes_on_the_results": {"notes": ["The remaining notes are on the crystal's structure and ground state.", "Only estimates put some other structures of this formula higher, so one may still be lower. They rest partly on a stored DFT result in our DFT code's r²SCAN, and partly on a structure that a learned potential relaxed, and DFT didn't."]}, "run_times": {"this_property": ["Our DFT code, r²SCAN single point with density of states (12 atoms, 150 k-points, 1,320-point k-mesh for the density of states): 11 s on 16 vCPUs (AMD EPYC)."]}}